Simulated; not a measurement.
{"material": "Tl(0001) on YSi(111) (CrB structure)", "family": "metal films on silicides and a germanide", "design": {"metal": "Tl(0001)", "substrate": "YSi(111)"}, "interface": "Tl(0001) on YSi(111) (CrB structure)", "metal_structure": "hcp", "model": "A clean film on a clean face, at 0 K. It is strained to a common cell with at least six of its atoms to a layer, and never to a smaller one or a multiple of that, even where the two lattices match, so it usually meets the face at many different sites. The work of adhesion is the work to part them, or twice the metal's surface energy if that is less. The contact angle follows from it by the Young–Dupré equation.", "method": "r²SCAN+rVV10 with PAW at 450 eV, in the DFT code. The learned potential PET-MAD searched for the face's reconstruction and the film's placing, and DFT relaxed the lowest that it found, with the ceramic's lower half held and the film's outer layers rigid. There is no dipole correction. Each material's crystal and surface energy, and an insulator's band edges, were calculated once beforehand, and aren't among this design's timed runs.", "check_against_measurements": {"summary": "No measurement of wetting was found for these crystals, so the values are unchecked. On insulating oxides and halides, the same method's changes were 0.73 J/m² off, against 0.84 for predicting none.", "properties": {}}, "caution": "Some of these results are doubtful; see the notes after them.", "work_of_adhesion_J_per_m2": 0.94, "work_to_part_J_per_m2": 1.13, "work_to_part_before_sides_relax_J_per_m2": 1.28, "work_to_part_by_PET_MAD_J_per_m2": 0.95, "given_back_as_sides_relax_J_per_m2": {"film": 0.11, "ceramic": 0.04}, "contact_angle_degrees": 0, "metal_surface_energy_J_per_m2": 0.47, "ceramic_surface_energy_mean_of_both_faces_J_per_m2": 1.32, "first_layer_above_highest_ceramic_atom_angstrom": 2.51, "first_layer_to_nearest_ceramic_atom": {"Tl–Si": {"least_angstrom": 2.9, "mean_angstrom": 3.22, "film_atoms": 12, "film_atoms_near_the_least": 10, "near_means_within_angstrom": 0.35}, "Tl–Y": {"least_angstrom": 3.17, "mean_angstrom": 3.38, "film_atoms": 12, "film_atoms_near_the_least": 10, "near_means_within_angstrom": 0.35}}, "in_the_top_angstrom_of_a_cell_of_the_bare_face": "2 Si and 2 Y", "area_angstrom2": 125.4, "film_principal_strains": [0.0094, -0.0184], "angle_as_laid_between_film_shortest_in_plane_bond_and_face_shortest_repeat_degrees": 7.4, "k_mesh": [4, 2, 1], "crystals": ["YSi is indexed in Cmcm, with a = 4.275 Å, b = 10.536 Å, c = 3.833 Å, as DFT relaxed it. It started from the Materials Project's entry mp-9972, which PET-MAD relaxed first."], "structure_relaxed_by_PET_MAD": {"cell_angstrom": [[-4.078, 5.512, 0.0], [-14.585, -11.025, 0.0], [0.0, 0.0, 28.488]], "elements": ["Si", "Si", "Si", "Si", "Y", "Y", "Y", "Y", "Y", "Y", "Y", "Y", "Si", "Si", "Si", "Si", "Si", "Si", "Si", "Si", "Y", "Y", "Y", "Y", "Y", "Y", "Y", "Y", "Si", "Si", "Si", "Si", "Si", "Si", "Si", "Si", "Y", "Y", "Y", "Y", "Y", "Y", "Y", "Y", "Si", "Si", "Si", "Si", "Tl", "Tl", "Tl", "Tl", "Tl", "Tl", "Tl", "Tl", "Tl", "Tl", "Tl", "Tl", "Tl", "Tl", "Tl", "Tl", "Tl", "Tl", "Tl", "Tl", "Tl", "Tl", "Tl", "Tl", "Tl", "Tl", "Tl", "Tl", "Tl", "Tl", "Tl", "Tl", "Tl", "Tl", "Tl", "Tl", "Tl", "Tl", "Tl", "Tl", "Tl", "Tl", "Tl", "Tl", "Tl", "Tl", "Tl", "Tl"], "positions_angstrom": [[-11.196, -0.27, 5.5], [-5.511, -0.27, 5.5], [-3.903, 5.242, 5.5], [-12.803, -5.782, 5.5], [-6.982, -2.861, 5.73], [-5.375, 2.652, 5.73], [-14.274, -8.373, 5.73], [-12.667, -2.861, 5.73], [-9.951, -5.065, 6.313], [-8.344, 0.447, 6.313], [-2.659, 0.447, 6.313], [-15.636, -5.065, 6.313], [-9.864, -2.103, 6.362], [-4.178, -2.103, 6.362], [-2.571, 3.41, 6.362], [-11.471, -7.615, 6.362], [-11.306, -3.026, 8.264], [-5.621, -3.026, 8.264], [-4.013, 2.487, 8.264], [-12.913, -8.538, 8.264], [-11.135, -0.085, 8.443], [-5.45, -0.085, 8.443], [-18.428, -5.597, 8.443], [-12.743, -5.597, 8.443], [-8.384, -2.225, 9.022], [-6.782, 3.284, 9.006], [-15.675, -7.735, 9.025], [-14.073, -2.225, 9.018], [-9.832, -4.78, 9.21], [-8.24, 0.722, 9.207], [-2.536, 0.73, 9.206], [-15.534, -4.787, 9.206], [-9.687, -0.19, 11.014], [-3.99, -0.19, 10.988], [-16.986, -5.71, 11.01], [-11.276, -5.7, 11.005], [-11.178, -2.753, 11.24], [-5.463, -2.747, 11.229], [-3.894, 2.754, 11.216], [-12.763, -8.255, 11.226], [-8.445, -4.922, 11.829], [-6.816, 0.565, 11.77], [-1.158, 0.579, 11.835], [-14.117, -4.955, 11.765], [-8.291, -2.004, 11.899], [-6.673, 3.513, 11.87], [-15.606, -7.521, 11.914], [-13.956, -2.008, 11.897], [-9.142, 0.338, 14.032], [-10.851, 3.242, 14.438], [-12.165, -0.273, 14.92], [-13.57, -3.328, 14.574], [-14.117, 2.605, 14.412], [-15.486, -0.466, 14.047], [-16.606, -4.886, 13.942], [-17.511, -8.091, 14.42], [-18.337, -1.991, 14.517], [-19.667, -5.359, 14.994], [-6.382, 2.51, 14.553], [-8.287, 5.303, 13.966], [-7.004, 0.606, 17.269], [-8.935, 3.504, 17.277], [-10.421, 0.469, 17.511], [-11.965, -2.648, 17.434], [-12.592, 3.094, 17.301], [-14.172, 0.039, 17.42], [-15.568, -3.062, 17.286], [-16.848, -6.327, 17.224], [-17.575, -0.269, 17.38], [-18.901, -3.558, 17.518], [-20.205, -7.058, 17.557], [-22.272, -4.234, 17.371], [-8.621, -0.261, 20.23], [-10.66, 2.495, 20.23], [-12.071, -0.72, 20.23], [-13.483, -3.936, 20.23], [-14.11, 2.036, 20.23], [-15.522, -1.18, 20.23], [-16.933, -4.395, 20.23], [-18.344, -7.611, 20.23], [-18.972, -1.639, 20.23], [-20.383, -4.855, 20.23], [-7.21, 2.954, 20.23], [-9.249, 5.71, 20.23], [-7.0, 0.964, 22.988], [-9.039, 3.72, 22.988], [-10.451, 0.504, 22.988], [-11.862, -2.711, 22.988], [-12.49, 3.261, 22.988], [-13.901, 0.045, 22.988], [-15.312, -3.17, 22.988], [-16.724, -6.386, 22.988], [-17.351, -0.414, 22.988], [-18.763, -3.63, 22.988], [-20.174, -6.845, 22.988], [-22.213, -4.089, 22.988]]}, "structure_relaxed_by_DFT": {"cell_angstrom": [[-4.078, 5.512, 0.0], [-14.585, -11.025, 0.0], [0.0, 0.0, 28.488]], "elements": ["Si", "Si", "Si", "Si", "Y", "Y", "Y", "Y", "Y", "Y", "Y", "Y", "Si", "Si", "Si", "Si", "Si", "Si", "Si", "Si", "Y", "Y", "Y", "Y", "Y", "Y", "Y", "Y", "Si", "Si", "Si", "Si", "Si", "Si", "Si", "Si", "Y", "Y", "Y", "Y", "Y", "Y", "Y", "Y", "Si", "Si", "Si", "Si", "Tl", "Tl", "Tl", "Tl", "Tl", "Tl", "Tl", "Tl", "Tl", "Tl", "Tl", "Tl", "Tl", "Tl", "Tl", "Tl", "Tl", "Tl", "Tl", "Tl", "Tl", "Tl", "Tl", "Tl", "Tl", "Tl", "Tl", "Tl", "Tl", "Tl", "Tl", "Tl", "Tl", "Tl", "Tl", "Tl", "Tl", "Tl", "Tl", "Tl", "Tl", "Tl", "Tl", "Tl", "Tl", "Tl", "Tl", "Tl"], "positions_angstrom": [[-11.196, -0.27, 5.5], [-5.511, -0.27, 5.5], [-3.903, 5.242, 5.5], [-12.803, -5.782, 5.5], [-6.982, -2.861, 5.73], [-5.375, 2.652, 5.73], [-14.274, -8.373, 5.73], [-12.667, -2.861, 5.73], [-9.951, -5.065, 6.313], [-8.344, 0.447, 6.313], [-2.659, 0.447, 6.313], [-15.636, -5.065, 6.313], [-9.864, -2.103, 6.362], [-4.178, -2.103, 6.362], [-2.571, 3.41, 6.362], [-11.471, -7.615, 6.362], [-11.306, -3.026, 8.264], [-5.621, -3.026, 8.264], [-4.013, 2.487, 8.264], [-12.913, -8.538, 8.264], [-11.135, -0.085, 8.443], [-5.45, -0.085, 8.443], [-18.428, -5.597, 8.443], [-12.743, -5.597, 8.443], [-8.388, -2.229, 9.01], [-6.787, 3.276, 9.002], [-15.68, -7.742, 9.007], [-14.077, -2.237, 9.009], [-9.827, -4.792, 9.204], [-8.236, 0.71, 9.216], [-2.534, 0.719, 9.198], [-15.524, -4.8, 9.213], [-9.698, -0.224, 11.034], [-3.996, -0.218, 11.006], [-16.985, -5.744, 11.022], [-11.282, -5.738, 11.008], [-11.174, -2.795, 11.237], [-5.465, -2.786, 11.244], [-3.886, 2.724, 11.207], [-12.757, -8.303, 11.236], [-8.448, -4.966, 11.838], [-6.813, 0.541, 11.803], [-1.152, 0.542, 11.832], [-14.107, -4.992, 11.805], [-8.307, -2.019, 11.905], [-6.685, 3.501, 11.896], [-15.621, -7.542, 11.908], [-13.967, -2.022, 11.91], [-9.113, 0.349, 14.092], [-10.852, 3.19, 14.447], [-12.198, -0.277, 14.93], [-13.669, -3.316, 14.606], [-14.172, 2.614, 14.42], [-15.545, -0.444, 14.031], [-16.619, -4.879, 13.989], [-17.566, -8.076, 14.391], [-18.329, -2.003, 14.525], [-19.715, -5.368, 14.978], [-6.41, 2.448, 14.586], [-8.331, 5.26, 14.028], [-6.983, 0.587, 17.249], [-8.862, 3.524, 17.153], [-10.335, 0.504, 17.437], [-11.965, -2.606, 17.392], [-12.532, 3.077, 17.276], [-14.226, 0.097, 17.358], [-15.6, -3.052, 17.236], [-16.839, -6.28, 17.184], [-17.565, -0.212, 17.306], [-18.911, -3.508, 17.458], [-20.14, -7.076, 17.513], [-22.266, -4.247, 17.327], [-8.63, -0.27, 20.117], [-10.669, 2.486, 20.117], [-12.08, -0.729, 20.117], [-13.492, -3.945, 20.117], [-14.119, 2.027, 20.117], [-15.53, -1.189, 20.117], [-16.942, -4.404, 20.117], [-18.353, -7.62, 20.117], [-18.981, -1.648, 20.117], [-20.392, -4.864, 20.117], [-7.218, 2.945, 20.117], [-9.257, 5.702, 20.117], [-7.009, 0.955, 22.875], [-9.048, 3.711, 22.875], [-10.46, 0.496, 22.875], [-11.871, -2.72, 22.875], [-12.498, 3.252, 22.875], [-13.91, 0.036, 22.875], [-15.321, -3.179, 22.875], [-16.733, -6.395, 22.875], [-17.36, -0.423, 22.875], [-18.772, -3.639, 22.875], [-20.183, -6.854, 22.875], [-22.222, -4.098, 22.875]]}, "work_of_adhesion_is_capped": "The calculated work to part is larger than the metal's own work of cohesion, so the work of adhesion is the latter. The work to part is the interface's, and a margin of under about 0.1 J/m² doesn't settle which would break first.", "notes_on_the_results": {"warnings": ["The first layer's atoms have moved sideways against one another by 0.7 Å in rms, so that layer has turned or rearranged under the rest of the film, and the results are for that structure. In PET-MAD this placing takes 0.95 J/m² to part, against a median of 0.94 for all 16."]}, "run_times": ["search of a film's placings with PET-MAD (96 atoms): 68 s on 16 vCPUs (AMD EPYC).", "r²SCAN+rVV10 relaxation of a slab, 5 runs (48 to 96 atoms): 62 to 567 s each on 16 vCPUs (AMD EPYC, Intel Xeon)."]}